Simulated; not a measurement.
{"formula": "C3H8N4O2", "space_group": "P2_1/c", "property": "electric field gradients and quadrupole couplings", "method": {"name": "r²SCAN+rVV10", "program": "dft", "known_error": "In our tests on 74 crystals, 83 quadrupole couplings of various elements lay typically 10% from the measured ones, and within 25% four times in five, though small ones can be far off."}, "notes": ["The gradients are for atoms at rest. Vzz is the tensor's principal value of largest size. A coupling is the size of eQVzz/h, for the isotope's tabulated quadrupole moment Q (Stone, IAEA, INDC(NDS)-0833, 2021). A site's number counts its element's sites in the structure's order.", "Our tests had no ²H, and no ¹⁴N in a molecule. Where water or a CH₃, NH₃ or NH₄ group turns, a measured coupling is an average, and can be far smaller.", "The remaining notes are on the crystal's structure and ground state.", "In a crystal of molecules, the gap in r²SCAN+rVV10 was typically 35 to 45% narrower than by G₀W₀ in our tests."], "caution": "Some of these results are doubtful; see the notes after them.", "structure": {"cell": {"a": 4.004, "b": 15.74, "c": 9.497, "beta": 108.57}, "sites": [["C", "4e", 0.1683, 0.0988, 0.399], ["C", "4e", 0.2491, 0.0716, 0.2596], ["C", "4e", 0.2129, 0.6241, 0.4625], ["H", "4e", 0.1006, 0.2224, 0.1526], ["H", "4e", 0.0327, 0.1599, 0.3826], ["H", "4e", 0.0037, 0.0518, 0.4295], ["H", "4e", 0.1904, 0.5046, 0.3886], ["H", "4e", 0.2233, 0.7462, 0.5163], ["H", "4e", 0.3836, 0.0104, 0.2767], ["H", "4e", 0.4248, 0.1173, 0.2329], ["H", "4e", 0.4125, 0.1057, 0.4917], ["O", "4e", 0.0593, 0.121, 0.7243], ["O", "4e", 0.426, 0.225, 0.8067], ["N", "4e", 0.0618, 0.5617, 0.3697], ["N", "4e", 0.088, 0.7027, 0.4421], ["N", "4e", 0.327, 0.1499, 0.8178], ["N", "4e", 0.4973, 0.0972, 0.9251]], "relaxed_in": "r²SCAN+rVV10", "starting_structure": "a measured one from the Crystallography Open Database"}, "values": {"sites": {"C1": {"Vzz_1e21_V_per_m2": 0.69, "asymmetry": 0.24}, "C2": {"Vzz_1e21_V_per_m2": 3.24, "asymmetry": 0.28}, "C3": {"Vzz_1e21_V_per_m2": 2.39, "asymmetry": 0.21}, "H1": {"Vzz_1e21_V_per_m2": 3.01, "asymmetry": 0.18, "isotope": "2H", "quadrupole_coupling_size_MHz": 0.208, "highest_NQR_line_MHz": 0.165}, "H2": {"Vzz_1e21_V_per_m2": 2.83, "asymmetry": 0.04, "isotope": "2H", "quadrupole_coupling_size_MHz": 0.196, "highest_NQR_line_MHz": 0.149}, "H3": {"Vzz_1e21_V_per_m2": 2.84, "asymmetry": 0.01, "isotope": "2H", "quadrupole_coupling_size_MHz": 0.197, "highest_NQR_line_MHz": 0.148}, "H4": {"Vzz_1e21_V_per_m2": 2.98, "asymmetry": 0.2, "isotope": "2H", "quadrupole_coupling_size_MHz": 0.206, "highest_NQR_line_MHz": 0.164}, "H5": {"Vzz_1e21_V_per_m2": 3.51, "asymmetry": 0.14, "isotope": "2H", "quadrupole_coupling_size_MHz": 0.243, "highest_NQR_line_MHz": 0.191}, "H6": {"Vzz_1e21_V_per_m2": 2.71, "asymmetry": 0.07, "isotope": "2H", "quadrupole_coupling_size_MHz": 0.188, "highest_NQR_line_MHz": 0.144}, "H7": {"Vzz_1e21_V_per_m2": 2.72, "asymmetry": 0.07, "isotope": "2H", "quadrupole_coupling_size_MHz": 0.188, "highest_NQR_line_MHz": 0.144}, "H8": {"Vzz_1e21_V_per_m2": 2.77, "asymmetry": 0.02, "isotope": "2H", "quadrupole_coupling_size_MHz": 0.191, "highest_NQR_line_MHz": 0.144}, "O1": {"Vzz_1e21_V_per_m2": 21.1, "asymmetry": 0.97, "isotope": "17O", "quadrupole_coupling_size_MHz": 13.1, "highest_NQR_line_MHz": 3.47}, "O2": {"Vzz_1e21_V_per_m2": 21.8, "asymmetry": 0.71, "isotope": "17O", "quadrupole_coupling_size_MHz": 13.5, "highest_NQR_line_MHz": 3.74}, "N1": {"Vzz_1e21_V_per_m2": -7.65, "asymmetry": 0.42, "Vzz_axis": "at 88° to the line to its nearest atom, an H", "isotope": "14N", "quadrupole_coupling_size_MHz": 3.78, "highest_NQR_line_MHz": 3.23}, "N2": {"Vzz_1e21_V_per_m2": -6.3, "asymmetry": 0.57, "Vzz_axis": "at 87° to the line to its nearest atom, an H", "isotope": "14N", "quadrupole_coupling_size_MHz": 3.11, "highest_NQR_line_MHz": 2.78}, "N3": {"Vzz_1e21_V_per_m2": 1.27, "asymmetry": 0.3, "Vzz_axis": "towards a neighbouring O", "isotope": "14N", "quadrupole_coupling_size_MHz": 0.629, "highest_NQR_line_MHz": 0.518}, "N4": {"Vzz_1e21_V_per_m2": 9.96, "asymmetry": 0.22, "Vzz_axis": "at 19° to its shortest bond (to N)", "isotope": "14N", "quadrupole_coupling_size_MHz": 4.92, "highest_NQR_line_MHz": 3.96}}}, "ground_state": {"method": "r²SCAN+rVV10", "program": "dft", "energy_above_hull_meV_per_atom": 324, "magnetic_order": "none"}, "notes_on_the_results": {"notes": ["By Löwdin's projections, N1's p orbital along the axis of Vzz holds 1.59 electrons, and the two across it 1.23 each on average; N2's p orbital along the axis of Vzz holds 1.63 electrons, and the two across it 1.30 each on average; N4's p orbital along the axis of Vzz holds 0.98 electrons, and the two across it 1.46 each on average. These counts move charge from anions to cations, so they compare only between sites with like neighbours, and to about 0.03 electron. In our tests such counts followed large changes of a gradient, but not always those of about 10%.", "Where the asymmetry is near 1, Vzz's sign and axis say little.", "The remaining notes are on the crystal's structure and ground state.", "Its volume ends 8% smaller and its cell's a ends 7% shorter than in the measured structure from which it began. The calculation leaves out thermal and zero-point expansion."]}, "run_times": {"this_property": ["r²SCAN+rVV10 single point with electric field gradients (68 atoms, 72 k-points): 25 s on 16 vCPUs (Intel Xeon).", "r²SCAN+rVV10 single point (68 atoms, 72 k-points): 43 s on 16 vCPUs (Intel Xeon).", "Together these used 18 vCPU-minutes."]}}